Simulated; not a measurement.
{"formula": "YTi5", "space_group": "P-62m", "property": "magnetic ground state among collinear orders", "method": {"name": "r²SCAN", "program": "dft", "known_error": "On metals with no moment on V to Ni or in an f shell in our tests, it told rightly whether a magnet has a net moment or is an antiferromagnet in 4 of 7, gave moments to 7 of 18 that have no magnetic order, and made weak magnets' moments several times too large. Its competing phases and elements may have used any of our builds. Put on one zero, their energies agreed within 0.13 meV per atom in nine of ten, but about one magnetic run in fifty ended in another state."}, "notes": ["The moments are spins alone, and a site's is that within a sphere whose radius is about 0.4 of its atom's shortest bond.", "A label such as Ti1 counts that element's sites, in the structure's order.", "r²SCAN can give a metal moments that are too large, or that the real one lacks, and can choose the wrong order."], "caution": "Some of these results are doubtful; see the notes after them.", "structure": {"cell": {"a": 5.361, "c": 4.746}, "sites": [["Y", "1a", 0, 0, 0], ["Ti", "2c", "1/3", "2/3", 0], ["Ti", "3g", 0.3778, 0, 0.5]], "relaxed_in": "r²SCAN", "starting_structure": "a calculated one from the Open Quantum Materials Database"}, "values": {"magnetic_order": "antiferromagnetic", "kind_of_order_is_decided_in_this_method": true, "net_moment_μB_per_formula_unit": 0.0, "site_moments_μB": {"Ti1": [0.76, -0.76], "Ti2": [0.34, -0.34, 0.0]}, "list_of_orders": [{"order": "spins opposed in all of the Ti1–Ti1 pairs at 3.08 Å (0.7 μB on only 2/5 of the Ti)", "energy_meV_per_magnetic_atom": -16.4}, {"order": "spins opposed in 2/3 of the Ti2–Ti2 pairs at 2.89 Å (0.4 μB on only 3/5 of the Ti)", "energy_meV_per_magnetic_atom": -3.2}, {"order": "no moments", "energy_meV_per_magnetic_atom": 0}]}, "ground_state": {"method": "r²SCAN", "program": "dft", "energy_above_hull_meV_per_atom": 146}, "notes_on_the_results": {"notes": ["By their coarse meshes of k-points, the list's energies can be several meV off.", "Spins are opposed in all of the Ti1–Ti1 pairs at 3.10 Å. The spins form alternating (100) layers, 1.6 to 3.1 Å apart.", "This is the lowest state found from ten collinear starts. The list's distances and energies, per magnetic atom, are from rougher runs with fewer k-points, on the structure relaxed from parallel spins. The order that ends lowest has all of Ti2–Ti2 at 2.89 Å and all of Ti1–Ti1 at 3.08 Å opposed. With the two compared states relaxed and with the full k-points, this state lies 19.4 meV per magnetic atom below the state without moments. The atoms that count as magnetic here are 2/5 of the Ti.", "In its magnetic order, a distortion strains the crystal by up to 0.3% and shifts atoms by up to 0.02 Å, which is averaged out in the structure that is given."]}}